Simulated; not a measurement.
{"formula": "Pb2HIO6", "space_group": "P1", "property": "electric field gradients and quadrupole couplings", "method": {"name": "r²SCAN", "program": "dft", "known_error": "In our tests on 74 crystals, 83 quadrupole couplings of various elements lay typically 10% from the measured ones, and within 25% four times in five, though small ones can be far off."}, "notes": ["The gradients are for atoms at rest. Vzz is the tensor's principal value of largest size. A coupling is the size of eQVzz/h, for the isotope's tabulated quadrupole moment Q (Stone, IAEA, INDC(NDS)-0833, 2021). A site's number counts its element's sites in the structure's order.", "Spin–orbit coupling is left out, which can move the gradients at and beside Pb and I. In our tests it moved some heavy elements' by next to nothing, and Bi's in Bi₂Se₃ by over half.", "We haven't compared a gradient at Pb1 and Pb2 with measurement, so the known error doesn't cover it.", "Our tests had no ²H. Where water or a CH₃, NH₃ or NH₄ group turns, a measured coupling is an average, and can be far smaller.", "The remaining notes are on the crystal's structure and ground state.", "The gap in r²SCAN is typically 20 to 30% too narrow, by our tests."], "caution": "Some of these results are doubtful; see the notes after them.", "values": {"sites": {"Pb1": {"Vzz_1e21_V_per_m2": 9.78, "asymmetry": 0.42}, "Pb2": {"Vzz_1e21_V_per_m2": -17.2, "asymmetry": 0.25}, "H": {"Vzz_1e21_V_per_m2": 3.74, "asymmetry": 0.06, "isotope": "2H", "quadrupole_coupling_size_MHz": 0.258, "highest_NQR_line_MHz": 0.197}, "I": {"Vzz_1e21_V_per_m2": 7.5, "asymmetry": 0.27, "Vzz_axis": "towards a neighbouring O", "isotope": "127I", "quadrupole_coupling_size_MHz": 125, "highest_NQR_line_MHz": 36.9}, "O1": {"Vzz_1e21_V_per_m2": 13.4, "asymmetry": 0.13, "isotope": "17O", "quadrupole_coupling_size_MHz": 8.31, "highest_NQR_line_MHz": 2.48}, "O2": {"Vzz_1e21_V_per_m2": 13.5, "asymmetry": 0.17, "isotope": "17O", "quadrupole_coupling_size_MHz": 8.34, "highest_NQR_line_MHz": 2.49}, "O3": {"Vzz_1e21_V_per_m2": 14.1, "asymmetry": 0.15, "isotope": "17O", "quadrupole_coupling_size_MHz": 8.75, "highest_NQR_line_MHz": 2.61}, "O4": {"Vzz_1e21_V_per_m2": 11.6, "asymmetry": 0.89, "isotope": "17O", "quadrupole_coupling_size_MHz": 7.17, "highest_NQR_line_MHz": 1.93}, "O5": {"Vzz_1e21_V_per_m2": 13.0, "asymmetry": 0.23, "isotope": "17O", "quadrupole_coupling_size_MHz": 8.06, "highest_NQR_line_MHz": 2.39}, "O6": {"Vzz_1e21_V_per_m2": 13.6, "asymmetry": 0.24, "isotope": "17O", "quadrupole_coupling_size_MHz": 8.44, "highest_NQR_line_MHz": 2.5}}}, "structure": {"cell": {"a": 5.502, "b": 5.826, "c": 5.92, "alpha": 61.74, "beta": 62.63, "gamma": 64.14}, "sites": [["Pb", "1a", 0, 0, 0], ["Pb", "1a", 0.4646, 0.5318, 0.4948], ["H", "1a", 0.6634, 0.5898, 0.9014], ["I", "1a", 0.275, 0.3155, 0.1517], ["O", "1a", 0.0512, 0.5481, 0.3554], ["O", "1a", 0.0523, 0.525, 0.9182], ["O", "1a", 0.0815, 0.0584, 0.3615], ["O", "1a", 0.4815, 0.6169, 0.8881], ["O", "1a", 0.5261, 0.1376, 0.8997], ["O", "1a", 0.5406, 0.1582, 0.3313]], "relaxed_in": "r²SCAN", "starting_structure": "a calculated one from the Alexandria database"}, "ground_state": {"method": "r²SCAN", "program": "dft", "energy_above_hull_meV_per_atom": 23, "magnetic_order": "none"}, "notes_on_the_results": {"notes": ["By Löwdin's projections, I's p orbital along the axis of Vzz holds 0.85 electrons, and the two across it 0.84 each on average. These counts move charge from anions to cations, so they compare only between sites with like neighbours, and to about 0.03 electron. In our tests an imbalance of under 0.2 electron followed the gradient poorly.", "Where the asymmetry is near 1, Vzz's sign and axis say little."]}, "run_times": {"this_property": ["r²SCAN single point with electric field gradients (10 atoms, 294 k-points): 8 s on 16 vCPUs (AMD EPYC).", "r²SCAN single point (10 atoms, 294 k-points): 9 s on 16 vCPUs (AMD EPYC).", "Together these used 4.5 vCPU-minutes."]}}